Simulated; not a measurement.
{"formula": "Pd7In3", "space_group": "C2/m", "property": "electric field gradients and quadrupole couplings", "method": {"name": "r²SCAN", "program": "our DFT code", "known_error": "In our tests on 74 crystals, 83 quadrupole couplings of various elements lay typically 10% from the measured ones, and within 25% four times in five, though small ones can be far off."}, "notes": ["The gradients are for atoms at rest. Vzz is the tensor's principal value of largest size. A coupling is the size of eQVzz/h, for the isotope's tabulated quadrupole moment Q (Stone, IAEA, INDC(NDS)-0833, 2021). A site's number counts its element's sites in the structure's order.", "Spin–orbit coupling is left out, which can move the gradients at and beside In. In our tests it moved some heavy elements' by next to nothing, and Bi's in Bi₂Se₃ by over half.", "At Pd1, Pd2, Pd3 and Pd4, a coarser mesh of k-points may change the gradient by up to a quarter, or by 0.04 × 10²¹ V/m² where it is small."], "caution": "Some of these results are doubtful; see the notes after them.", "structure": {"cell": {"a": 14.488, "b": 4.12, "c": 5.672, "beta": 105.9}, "sites": [["Pd", "2a", 0, 0, 0], ["Pd", "4i", 0.2016, 0, 0.6218], ["Pd", "4i", 0.3933, 0, 0.1735], ["Pd", "4i", 0.4038, 0, 0.679], ["In", "2c", 0, 0, 0.5], ["In", "4i", 0.1931, 0, 0.1314]], "relaxed_in": "r²SCAN", "starting_structure": "a calculated one from the Alexandria database"}, "values": {"sites": {"Pd1": {"Vzz_1e21_V_per_m2": -5.87, "asymmetry": 0.27, "isotope": "105Pd", "quadrupole_coupling_size_MHz": 93.6, "highest_NQR_line_MHz": 27.7}, "Pd2": {"Vzz_1e21_V_per_m2": 4.75, "asymmetry": 0.33, "isotope": "105Pd", "quadrupole_coupling_size_MHz": 75.7, "highest_NQR_line_MHz": 22.3}, "Pd3": {"Vzz_1e21_V_per_m2": -6.59, "asymmetry": 0.41, "isotope": "105Pd", "quadrupole_coupling_size_MHz": 105, "highest_NQR_line_MHz": 30.6}, "Pd4": {"Vzz_1e21_V_per_m2": -4.67, "asymmetry": 0.32, "isotope": "105Pd", "quadrupole_coupling_size_MHz": 74.5, "highest_NQR_line_MHz": 21.9}, "In1": {"Vzz_1e21_V_per_m2": -2.64, "asymmetry": 0.35, "Vzz_axis": "at 23° to its shortest bond (to Pd)", "isotope": "115In", "quadrupole_coupling_size_MHz": 49.3, "highest_NQR_line_MHz": 8.14}, "In2": {"Vzz_1e21_V_per_m2": 5.39, "asymmetry": 0.5, "Vzz_axis": "at 63° to its shortest bond (to Pd)", "isotope": "115In", "quadrupole_coupling_size_MHz": 101, "highest_NQR_line_MHz": 16.4}}}, "ground_state": {"method": "r²SCAN", "program": "our DFT code", "energy_above_hull_meV_per_atom": 2, "magnetic_order": "none"}, "notes_on_the_results": {"notes": ["By Löwdin's projections, In1's p orbital along the axis of Vzz holds 0.68 electrons, and the two across it 0.66 each on average; In2's p orbital along the axis of Vzz holds 0.65 electrons, and the two across it 0.70 each on average. These counts move charge from anions to cations, so they compare only between sites with like neighbours, and to about 0.03 electron. In our tests an imbalance of under 0.2 electron followed the gradient poorly.", "The gradient at Pd1, Pd2, Pd3 and Pd4 is what is left of large parts that cancel. In our repeats of gradients over 0.3 × 10²¹ V/m² that passed our other checks, our DFT code's and VASP's sizes differed by over a quarter at 3 of 36 sites of Pd and 12 of 55 of Pt.", "The remaining notes are on the crystal's structure and ground state.", "Learned potentials relaxed some other structures of this formula and put them higher, and DFT didn't calculate them, so one may still be lower."]}, "run_times": {"this_property": ["Our DFT code, r²SCAN single point with electric field gradients, 2 runs (10 atoms): 26 s (1,296 k-points) and 41 s (2,646 k-points) on 16 vCPUs (AMD EPYC).", "Our DFT code, r²SCAN single point (10 atoms, 576 k-points): 18 s on 16 vCPUs (AMD EPYC).", "Together these used 23 vCPU-minutes."]}}